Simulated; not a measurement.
{"formula": "Sr3GeO5", "space_group": "P-43m", "property": "infrared spectrum", "method": {"name": "r²SCAN, from the harmonic vibrations at Γ and the Born charges", "program": "dft", "known_error": "In our tests of r²SCAN on 200 measured infrared and Raman lines of 41 crystals, half of the frequencies were within 1.6% and nine in ten within 7%, soft ones worst, but no intensity was compared with a measurement."}, "notes": ["By symmetry, the optical modes are A1 + E, seen in Raman spectra alone; 5T2, seen in both Raman and infrared spectra; and 2T1, seen in neither.", "Only a few kinds of bond are examined in naming a mode's motion, so it may also stretch others.", "The lines are at their harmonic, transverse frequencies. Stability away from Γ wasn't calculated. Intensities are areas, averaged over directions and for a mole of the formula as it's written. A relative one has the largest as 100, and is null where symmetry forbids the line. Only the main shares of the kinetic energy are given.", "The remaining notes are on the crystal's structure and ground state.", "The gap in r²SCAN is typically 20 to 30% too narrow, by our tests."], "caution": "Some of these results are doubtful; see the notes after them.", "structure": {"cell": {"a": 5.303}, "sites": [["Sr", "3c", 0, 0.5, 0.5], ["Ge", "1a", 0, 0, 0], ["O", "1b", 0.5, 0.5, 0.5], ["O", "4e", 0.1909, 0.1909, 0.1909]], "relaxed_in": "r²SCAN", "starting_structure": "a calculated one from the Open Quantum Materials Database"}, "values": {"infrared_active_lines": 5, "strongest_line_cm-1": 734, "its_intensity_km_per_mol": 1512, "total_intensity_km_per_mol": 4774, "highest_polar_longitudinal_frequency_cm-1": 779, "lines": [{"frequency_cm-1": 94, "symmetry": "T1", "relative_intensity": null, "raman_active": false, "kinetic_energy": "Sr 71%, O 29%"}, {"frequency_cm-1": 134, "symmetry": "T2", "relative_intensity": 26, "raman_active": true, "kinetic_energy": "Sr 79%"}, {"frequency_cm-1": 200, "symmetry": "T2", "relative_intensity": 35, "raman_active": true, "kinetic_energy": "Sr 48%, Ge 27%, O 25%"}, {"frequency_cm-1": 205, "symmetry": "T1", "relative_intensity": null, "raman_active": false, "kinetic_energy": "O 71%, Sr 29%", "motion": "turns GeO₄ groups"}, {"frequency_cm-1": 260, "symmetry": "T2", "relative_intensity": 86, "raman_active": true, "kinetic_energy": "O 89%"}, {"frequency_cm-1": 367, "symmetry": "T2", "relative_intensity": 69, "raman_active": true, "kinetic_energy": "O 75%, Ge 23%", "motion": "bends GeO₄ groups"}, {"frequency_cm-1": 377, "symmetry": "E", "relative_intensity": null, "raman_active": true, "kinetic_energy": "O 100%", "motion": "bends GeO₄ groups"}, {"frequency_cm-1": 734, "symmetry": "T2", "relative_intensity": 100, "raman_active": true, "kinetic_energy": "O 83%, Ge 17%", "motion": "stretches Ge–O antisymmetrically"}, {"frequency_cm-1": 767, "symmetry": "A1", "relative_intensity": null, "raman_active": true, "kinetic_energy": "O 100%", "motion": "stretches Ge–O symmetrically"}]}, "ground_state": {"method": "r²SCAN", "program": "dft", "energy_above_hull_meV_per_atom": 74, "magnetic_order": "none"}, "notes_on_the_results": {"notes": ["The second strongest line, at 260 cm⁻¹, is 86% as strong as the strongest, so a small error could make them change places.", "The Born charges, as means over directions and each element's atoms, are 2.37 for Sr, 2.98 for Ge and −2.02 for O. A line's dipole needn't follow from the mean Born charges, since their principal values run from −2.48 to −1.67 for O. A flat surface's strongest phonon polariton, at which the permittivity is −1, lies at 766 cm⁻¹.", "The remaining notes are on the crystal's structure and ground state.", "Another structure of this formula, one from the Materials Project in space group P4/ncc, lies 68 meV per atom below the crystal."]}, "run_times": {"this_property": ["r²SCAN DFPT Γ-point phonons, permittivity and Born charges with their ground state (9 atoms, 5×5×5 k-mesh, further k-points of its own for the field's response): 10 s on 16 vCPUs (AMD EPYC)."]}}